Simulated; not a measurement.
{"formula": "CaV3O(PO4)3", "space_group": "P2_1", "property": "electric field gradients and quadrupole couplings", "method": {"name": "r²SCAN+U (U = 1 eV on V)", "program": "dft", "known_error": "In our tests on 74 crystals, none a known magnet or with a U, 83 quadrupole couplings lay typically 10% from the measured ones, but small ones can be far off, and in four salts with nearly degenerate d orbitals Fe's Mössbauer splittings were mostly 1.6 to 3 times too large."}, "notes": ["The gradients are for atoms at rest. Vzz is the tensor's principal value of largest size. A coupling is the size of eQVzz/h, for the isotope's tabulated quadrupole moment Q (Stone, IAEA, INDC(NDS)-0833, 2021). A site's number counts its element's sites in the structure's order.", "The gradients are those of the magnetic state, whose order, uneven filling of the orbitals or slight distortion can give a site a gradient or an asymmetry that the structure's symmetry forbids. Where it makes a site's atoms differ, the largest is given. An NQR line leaves out the hyperfine field of that order, which would split it.", "The remaining notes are on the crystal's structure and ground state.", "In our tests on oxides, the gap in r²SCAN with a U missed measured ones by 0.5 eV on average, and was about as often too wide as too narrow.", "r²SCAN+U can choose the wrong magnetic order, or give one to a crystal that really has none.", "With a U, an order of the d orbitals can distort a crystal far more than it really does."], "caution": "Some of these results are doubtful; see the notes after them.", "values": {"sites": {"Ca": {"Vzz_1e21_V_per_m2": -1.65, "asymmetry": 0.81, "isotope": "43Ca", "quadrupole_coupling_size_MHz": 1.63, "highest_NQR_line_MHz": 0.325}, "V1": {"Vzz_1e21_V_per_m2": -10.7, "asymmetry": 0.76, "Vzz_axis": "along b (towards a neighbouring O)", "isotope": "51V", "quadrupole_coupling_size_MHz": 13.4, "highest_NQR_line_MHz": 2.69}, "V2": {"Vzz_1e21_V_per_m2": 9.33, "asymmetry": 0.96, "Vzz_axis": "at 15° to its shortest bond (to O)", "isotope": "51V", "quadrupole_coupling_size_MHz": 11.7, "highest_NQR_line_MHz": 2.26}, "V3": {"Vzz_1e21_V_per_m2": -6.64, "asymmetry": 0.18, "Vzz_axis": "at 53° to its shortest bond (to O)", "isotope": "51V", "quadrupole_coupling_size_MHz": 8.34, "highest_NQR_line_MHz": 1.78}, "P1": {"Vzz_1e21_V_per_m2": 2.44, "asymmetry": 0.64}, "P2": {"Vzz_1e21_V_per_m2": 1.12, "asymmetry": 0.06}, "P3": {"Vzz_1e21_V_per_m2": -0.92, "asymmetry": 0.99}, "O1": {"Vzz_1e21_V_per_m2": 8.01, "asymmetry": 0.75, "isotope": "17O", "quadrupole_coupling_size_MHz": 4.96, "highest_NQR_line_MHz": 1.37}, "O2": {"Vzz_1e21_V_per_m2": 8.68, "asymmetry": 0.52, "isotope": "17O", "quadrupole_coupling_size_MHz": 5.37, "highest_NQR_line_MHz": 1.54}, "O3": {"Vzz_1e21_V_per_m2": 8.76, "asymmetry": 0.5, "isotope": "17O", "quadrupole_coupling_size_MHz": 5.42, "highest_NQR_line_MHz": 1.56}, "O4": {"Vzz_1e21_V_per_m2": 8.4, "asymmetry": 0.88, "isotope": "17O", "quadrupole_coupling_size_MHz": 5.2, "highest_NQR_line_MHz": 1.4}, "O5": {"Vzz_1e21_V_per_m2": 9.62, "asymmetry": 0.54, "isotope": "17O", "quadrupole_coupling_size_MHz": 5.96, "highest_NQR_line_MHz": 1.7}, "O6": {"Vzz_1e21_V_per_m2": 8.42, "asymmetry": 0.38, "isotope": "17O", "quadrupole_coupling_size_MHz": 5.21, "highest_NQR_line_MHz": 1.52}, "O7": {"Vzz_1e21_V_per_m2": 8.5, "asymmetry": 0.42, "isotope": "17O", "quadrupole_coupling_size_MHz": 5.26, "highest_NQR_line_MHz": 1.53}, "O8": {"Vzz_1e21_V_per_m2": 9.69, "asymmetry": 0.3, "isotope": "17O", "quadrupole_coupling_size_MHz": 6.0, "highest_NQR_line_MHz": 1.77}, "O9": {"Vzz_1e21_V_per_m2": 8.74, "asymmetry": 0.39, "isotope": "17O", "quadrupole_coupling_size_MHz": 5.41, "highest_NQR_line_MHz": 1.58}, "O10": {"Vzz_1e21_V_per_m2": 8.79, "asymmetry": 0.39, "isotope": "17O", "quadrupole_coupling_size_MHz": 5.44, "highest_NQR_line_MHz": 1.59}, "O11": {"Vzz_1e21_V_per_m2": -0.83, "asymmetry": 0.74, "isotope": "17O", "quadrupole_coupling_size_MHz": 0.516, "highest_NQR_line_MHz": 0.143}, "O12": {"Vzz_1e21_V_per_m2": 8.23, "asymmetry": 0.7, "isotope": "17O", "quadrupole_coupling_size_MHz": 5.09, "highest_NQR_line_MHz": 1.42}, "O13": {"Vzz_1e21_V_per_m2": 9.59, "asymmetry": 0.5, "isotope": "17O", "quadrupole_coupling_size_MHz": 5.93, "highest_NQR_line_MHz": 1.7}}}, "structure": {"cell": {"a": 7.452, "b": 6.424, "c": 10.202, "beta": 99.99}, "sites": [["Ca", "2a", 0.1623, 0, 0.1985], ["V", "2a", 0.1486, 0.0022, 0.7984], ["V", "2a", 0.2777, 0.4955, 0.4377], ["V", "2a", 0.4993, 0.2526, 0.0001], ["P", "2a", 0.1815, 0.5033, 0.1113], ["P", "2a", 0.2377, 0.5054, 0.7639], ["P", "2a", 0.2855, 0.999, 0.5109], ["O", "2a", 0.0122, 0.0032, 0.9677], ["O", "2a", 0.1198, 0.6886, 0.7927], ["O", "2a", 0.1221, 0.3165, 0.7856], ["O", "2a", 0.1394, 0.5053, 0.255], ["O", "2a", 0.1514, 0.9951, 0.6081], ["O", "2a", 0.249, 0.1887, 0.4163], ["O", "2a", 0.2572, 0.8143, 0.414], ["O", "2a", 0.2878, 0.5173, 0.6256], ["O", "2a", 0.289, 0.304, 0.0945], ["O", "2a", 0.2897, 0.7014, 0.0933], ["O", "2a", 0.3763, 0.0027, 0.9085], ["O", "2a", 0.4189, 0.5024, 0.867], ["O", "2a", 0.4795, 0.0093, 0.5921]], "relaxed_in": "r²SCAN+U (U = 1 eV on V)", "starting_structure": "a calculated one from the Materials Project"}, "ground_state": {"method": "r²SCAN+U", "program": "dft", "energy_above_hull_meV_per_atom": 16, "magnetic_order": "ferromagnetic", "kind_of_order_is_decided_in_this_method": false}, "notes_on_the_results": {"notes": ["By Löwdin's projections, V1's d orbitals hold 3.21 electrons, and dxy + dx²−y² − (dxz + dyz)/2 − dz² is −0.70, with z along the axis of Vzz; V2's d orbitals hold 3.15 electrons, and dxy + dx²−y² − (dxz + dyz)/2 − dz² is +0.31, with z along the axis of Vzz; V3's d orbitals hold 3.19 electrons, and dxy + dx²−y² − (dxz + dyz)/2 − dz² is −0.45, with z along the axis of Vzz. These counts move charge from anions to cations, so they compare only between sites with like neighbours, and to about 0.03 electron. A positive imbalance makes Vzz more positive, but uneven p orbitals, which aren't counted, often outweigh it.", "Where the asymmetry is near 1, Vzz's sign and axis say little.", "The remaining notes are on the crystal's structure and ground state.", "The crystal's relaxation began in space group P2_1/m with 40 atoms in the primitive cell, and didn't keep that symmetry.", "The magnetic order is undecided, since the lowest states are too close to rank with confidence.", "The electrons with a U may settle in several states, and this is the lowest that a search found in this cell."]}, "run_times": {"this_property": ["r²SCAN+U single point with electric field gradients (40 atoms, 80 k-points, spin-polarised): 2.5 min on 16 vCPUs (AMD EPYC).", "r²SCAN+U single point (40 atoms, 80 k-points, spin-polarised): 2.4 min on 16 vCPUs (AMD EPYC).", "Together these used 79 vCPU-minutes."]}}